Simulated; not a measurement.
{"formula": "Nb2VIn", "space_group": "P4/mmm", "property": "electric field gradients and quadrupole couplings", "method": {"name": "r²SCAN", "program": "dft", "known_error": "In our tests on 74 crystals, 83 quadrupole couplings of various elements lay typically 10% from the measured ones, and within 25% four times in five, though small ones can be far off."}, "notes": ["The gradients are for atoms at rest. Vzz is the tensor's principal value of largest size. A coupling is the size of eQVzz/h, for the isotope's tabulated quadrupole moment Q (Stone, IAEA, INDC(NDS)-0833, 2021).", "Spin–orbit coupling is left out, which can move the gradients at and beside In. In our tests it moved some heavy elements' by next to nothing, and Bi's in Bi₂Se₃ by over half."], "caution": "Some of these results are doubtful; see the notes after them.", "structure": {"cell": {"a": 3.286, "c": 6.565}, "sites": [["Nb", "2g", 0, 0, 0.215], ["V", "1c", 0.5, 0.5, 0], ["In", "1d", 0.5, 0.5, 0.5]], "relaxed_in": "r²SCAN", "starting_structure": "a calculated one from the Alexandria database"}, "values": {"sites": {"Nb": {"Vzz_1e21_V_per_m2": -0.66, "asymmetry": 0.0, "isotope": "93Nb", "quadrupole_coupling_size_MHz": 5.11, "highest_NQR_line_MHz": 0.852}, "V": {"Vzz_1e21_V_per_m2": 4.63, "asymmetry": 0.0, "isotope": "51V", "quadrupole_coupling_size_MHz": 5.82, "highest_NQR_line_MHz": 1.25}, "In": {"Vzz_1e21_V_per_m2": -3.11, "asymmetry": 0.0, "Vzz_axis": "along c (towards a neighbouring V)", "isotope": "115In", "quadrupole_coupling_size_MHz": 58.0, "highest_NQR_line_MHz": 9.67}}}, "ground_state": {"method": "r²SCAN", "program": "dft", "energy_above_hull_meV_per_atom": 88, "magnetic_order": "none"}, "notes_on_the_results": {"notes": ["By Löwdin's projections, In's p orbital along the axis of Vzz holds 0.88 electrons, and the two across it 0.80 each on average. These counts move charge from anions to cations, so they compare only between sites with like neighbours, and to about 0.03 electron. In our tests an imbalance of under 0.2 electron followed the gradient poorly.", "At Nb and V, a coarser mesh of k-points may change the gradient by up to a quarter, or by 0.04 × 10²¹ V/m² where it is small."]}, "run_times": {"this_property": ["r²SCAN single point with electric field gradients (4 atoms, 13,824 k-points): 13 s on 16 vCPUs (AMD EPYC).", "r²SCAN single point with electric field gradients (4 atoms, 5,408 k-points): 16 s on 4 vCPUs (AMD EPYC).", "r²SCAN single point (4 atoms, 2,744 k-points): 14 s on 4 vCPUs (Intel Xeon).", "Together these used 5.5 vCPU-minutes."]}}